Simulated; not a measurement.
{"formula": "Zn2OSe", "space_group": "I-42d", "property": "Raman spectrum", "method": {"name": "harmonic modes at Γ, from force constants, Born charges and Raman tensors by perturbation theory in r²SCAN, with Placzek's formula for a powder's areas at 532 nm and 300 K, off resonance", "program": "The DFT code, with our own scripts for the modes, their symmetries and their areas", "known_error": "In our tests on 40 insulators, half of 110 measured Raman lines were met within 1.4%, and nine in ten within 7%; the line of largest area was the one that is measured strongest in 8 of 10 crystals (whose spectra we took from memory), and no efficiency was set against a measured one."}, "notes": ["Strongest means of largest area. Widths aren't calculated, and a narrow line may stand taller.", "Only a few kinds of bond are examined in naming a mode's motion, so it may also stretch others.", "Stability away from Γ wasn't calculated.", "The remaining notes are on the crystal's structure and ground state.", "The gap of an oxide of Zn, Cd, In or tetravalent Sn in r²SCAN is often half the real one."], "caution": "Some of these results are doubtful; see the notes after them.", "structure": {"cell": {"a": 5.092, "c": 10.129}, "sites": [["Zn", "8d", 0.176, 0.25, 0.125], ["O", "4a", 0, 0, 0], ["Se", "4b", 0, 0, 0.5]], "relaxed_in": "r²SCAN", "starting_structure": "a calculated one from the Alexandria database"}, "values": {"lines_allowed_by_symmetry": 13, "strongest_line_cm-1": 190, "strongest_line_percent_of_area": 57, "strongest_line_efficiency_1e-9_per_cm_per_sr": 1000, "total_efficiency_1e-9_per_cm_per_sr": 1800, "lines": [{"frequency_cm-1": 86, "symmetry": "E", "area_percent_of_strongest": 17, "kinetic_energy_and_motion": "Zn 72%, Se 27%"}, {"frequency_cm-1": 120, "symmetry": "B1", "area_percent_of_strongest": "<1", "kinetic_energy_and_motion": "Zn 66%, Se 33%"}, {"frequency_cm-1": 130, "symmetry": "B2", "area_percent_of_strongest": "<1", "kinetic_energy_and_motion": "Zn 73%, Se 22%"}, {"frequency_cm-1": 130, "symmetry": "E", "area_percent_of_strongest": "<1", "kinetic_energy_and_motion": "Zn 87%"}, {"frequency_cm-1": 190, "symmetry": "A1", "area_percent_of_strongest": 100, "kinetic_energy_and_motion": "Zn 100%"}, {"frequency_cm-1": 204, "symmetry": "B2", "area_percent_of_strongest": 2, "kinetic_energy_and_motion": "Zn 57%, Se 42%"}, {"frequency_cm-1": 205, "symmetry": "E", "area_percent_of_strongest": 6, "kinetic_energy_and_motion": "Se 56%, Zn 43%"}, {"frequency_cm-1": 223, "symmetry": "E", "area_percent_of_strongest": 23, "kinetic_energy_and_motion": "Se 72%, Zn 28%"}, {"frequency_cm-1": 226, "symmetry": "B1", "area_percent_of_strongest": 19, "kinetic_energy_and_motion": "Se 67%, Zn 33%"}, {"frequency_cm-1": 404, "symmetry": "E", "area_percent_of_strongest": "<1", "kinetic_energy_and_motion": "O 93%; stretches Zn–O"}, {"frequency_cm-1": 423, "symmetry": "B2", "area_percent_of_strongest": "<1", "kinetic_energy_and_motion": "O 87%; stretches Zn–O"}, {"frequency_cm-1": 433, "symmetry": "E", "area_percent_of_strongest": 3, "kinetic_energy_and_motion": "O 93%; stretches Zn–O"}, {"frequency_cm-1": 457, "symmetry": "B1", "area_percent_of_strongest": 2, "kinetic_energy_and_motion": "O 99%; stretches Zn–O"}], "optical_modes_by_where_symmetry_allows_them": {"Raman": "A1 + 3B1", "Raman and infrared": "3B2 + 6E", "neither Raman nor infrared": "2A2"}, "mean_electronic_permittivity": 6.06}, "ground_state": {"method": "r²SCAN", "program": "dft", "energy_above_hull_meV_per_atom": 102, "magnetic_order": "none"}, "notes_on_the_results": {"notes": ["In the vibration at 190 cm⁻¹, with the largest move of an atom taken as 0.1 Å, the first-order changes of length include +0.04 Å for Zn–O (2.01 Å long) and −0.07 Å for Zn–Se (2.44 Å long).", "With a least direct gap of only 1.15 eV in r²SCAN, the Raman strengths are rough, and in our test a gap of 1.2 eV gave ZnO the wrong strongest line. They grow fast as a gap narrows, so any error in the gap shows in them, and a laser of 2.33 eV that is near the real gap, or above it, gives other strengths, by resonance.", "Polar modes are given at their transverse frequencies, with only the Raman area that is scattered within about 15 cm⁻¹ of those. Their longitudinal and oblique waves scatter at other frequencies, up to 497 cm⁻¹, and are left out of the lines, the total and the shares."]}, "run_times": {"this_property": ["r²SCAN DFPT Γ-point phonons, permittivity and Born charges with their ground state (8 atoms, 200 k-points, 10×10×10 k-mesh for the density and further k-points of its own for the field's response): 52 s on 16 vCPUs (AMD EPYC).", "r²SCAN DFPT Raman tensors and χ⁽²⁾ with their ground state (8 atoms, 5×5×5 k-mesh, 12×12×12 k-mesh for the density and further k-points of its own for the field's response): 5.5 min on 16 vCPUs (Intel Xeon).", "Together these used 1.7 vCPU-hours."]}}